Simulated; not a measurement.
{"material": "amorphous Ta₀.₈Zr₀.₂O₂.₄ on GaN", "family": "amorphous insulators on GaN and silicon carbide", "design": {"channel": "GaN", "host": "Ta", "guest": "Zr", "share": 0.2, "nitrogen": 0}, "what": "one cell of amorphous Ta₀.₈Zr₀.₂O₂.₄", "formula": "Ta24Zr6O72", "method": "Quenched from the melt with the learned potential PET-MAD, which also gave the vibrations, and relaxed with its cell in r²SCAN (our DFT code). The gap with vibrations is from one snapshot, so its difference from the gap at rest is noisy. A gap is at Γ. It passes over one filled level for every 20 anions, and up to as many empty ones that are spread over fewer than ten atoms. The optical permittivity is from r²SCAN in VASP.", "check_against_measurements": {"summary": "Barriers for holes were compared with 18 photoemission values from three groups, mostly of simple oxides on GaN. A change of insulator within one group's values was 0.63 eV off, against 1.03 eV for predicting no change, but among the metal oxides alone it was hardly better than predicting no change. Barriers for electrons failed the same check (1.6 eV off, no better than no change), and oxynitrides, the interface's own dipole and the other properties are unchecked.", "properties": {"barrier for holes": {"bar": "missed, with an error in a change of 0.63 eV, where 0.5 was allowed and predicting no change gives 1.03", "least_change_taken_as_resolved": "0.65 eV"}}, "failed": {"barrier for electrons": "an error in a change of 1.63 eV, against a bar of 0.50 and 1.60 for predicting no change"}}, "known_limit": "Against 12 measured cases on GaN and SiC, ten of this method's conduction edges were within about 0.8 eV, as often high as low. MgO's was about 3 eV too low, and that of an oxide of Al and Ti 1.5 eV too high. So a change in the barrier for electrons between insulators was no better than predicting none.", "caveats": ["By our own rule, a cell is partly crystallised if its cations' strongest Bragg peak is over half a perfect crystal's. Glassy ones have 0.15 to 0.4 of it, and some lie between.", "The hybrid's gaps of these glasses can miss those of real films by about 2 eV either way. Silica's is 9.9 eV against a measured 8.9 (Afanas'ev and Stesmans, 2000), and MgO's barriers on GaN are 2.3 eV for holes and 0.1 for electrons, against a measured 1.2 and 2.8 (Supardan and colleagues, 2019)."], "quench_ps": 13.8, "partly_crystallised": false, "density_g_cm3": 6.341, "optical_permittivity_zz": 3.938, "gap_ev": {"r2scan": 4.157, "hse06": 5.232, "dielectric_dependent_pbe0": 6.036, "dielectric_dependent_pbe0_with_vibrations": 5.596}, "cations": {"Ta": {"anions_around": 5.458, "median_bond_angstrom": 1.941}, "Zr": {"anions_around": 6.0, "median_bond_angstrom": 2.104}}, "largest_force_left_ev_angstrom": 0.042, "structure_from_learned_potential": {"lattice_angstrom": [[11.824, 0.0, 0.0], [0.0, 11.824, 0.0], [0.0, 0.0, 11.824]], "sites_fractional": [["O", 0.4692, 0.8137, 0.0553], ["O", 0.2999, 0.6264, 0.9213], ["O", 0.8496, 0.6537, 0.2623], ["O", 0.4537, 0.94, 0.4858], ["Zr", 0.8422, 0.4942, 0.4987], ["O", 0.3654, 0.7199, 0.6944], ["O", 0.7501, 0.4949, 0.6371], ["O", 0.0295, 0.3003, 0.9798], ["O", 0.9795, 0.7242, 0.6164], ["Zr", 0.9787, 0.6969, 0.7867], ["Ta", 0.6501, 0.1541, 0.8199], ["Ta", 0.3288, 0.5874, 0.7758], ["O", 0.2988, 0.7986, 0.4761], ["O", 0.9782, 0.8113, 0.381], ["Ta", 0.0419, 0.083, 0.5024], ["O", 0.4715, 0.5323, 0.8046], ["O", 0.6476, 0.0016, 0.8008], ["Ta", 0.6268, 0.5155, 0.733], ["O", 0.41, 0.8871, 0.2721], ["O", 0.9749, 0.9486, 0.5574], ["O", 0.4932, 0.5903, 0.037], ["O", 0.3474, 0.101, 0.3494], ["O", 0.8122, 0.3517, 0.0276], ["O", 0.2867, 0.3357, 0.3256], ["Ta", 0.6293, 0.9156, 0.4965], ["O", 0.0715, 0.1465, 0.6396], ["Ta", 0.9911, 0.5809, 0.2307], ["Ta", 0.1717, 0.1727, 0.7733], ["O", 0.9774, 0.0751, 0.9511], ["O", 0.7665, 0.3545, 0.4515], ["O", 0.3983, 0.5524, 0.2349], ["O", 0.186, 0.0089, 0.4729], ["O", 0.1496, 0.532, 0.2754], ["O", 0.0503, 0.8125, 0.8879], ["Zr", 0.491, 0.5319, 0.37], ["Ta", 0.5989, 0.7104, 0.0497], ["O", 0.6278, 0.6696, 0.7155], ["Ta", 0.1316, 0.3961, 0.3531], ["Ta", 0.8962, 0.8147, 0.5195], ["Zr", 0.6804, 0.8281, 0.7616], ["O", 0.2997, 0.1887, 0.6911], ["O", 0.6505, 0.5703, 0.347], ["Ta", 0.9036, 0.2132, 0.9977], ["O", 0.7551, 0.8671, 0.3918], ["O", 0.6484, 0.762, 0.1949], ["Zr", 0.1908, 0.3003, 0.0569], ["Ta", 0.4325, 0.7631, 0.5507], ["Ta", 0.4132, 0.2476, 0.3614], ["Ta", 0.1193, 0.4454, 0.659], ["O", 0.406, 0.0301, 0.0898], ["O", 0.4269, 0.238, 0.5226], ["O", 0.2072, 0.9025, 0.263], ["O", 0.5722, 0.7685, 0.4333], ["O", 0.0164, 0.0266, 0.3216], ["O", 0.645, 0.7867, 0.9238], ["O", 0.2796, 0.723, 0.1302], ["O", 0.2272, 0.2258, 0.9113], ["O", 0.152, 0.0215, 0.8256], ["O", 0.0769, 0.2264, 0.3924], ["O", 0.4358, 0.6088, 0.5099], ["O", 0.2373, 0.4637, 0.0644], ["O", 0.0808, 0.3285, 0.2079], ["Ta", 0.3372, 0.5842, 0.0879], ["Ta", 0.3453, 0.8764, 0.1276], ["O", 0.1528, 0.5835, 0.7362], ["Zr", 0.7423, 0.2025, 0.5134], ["O", 0.0562, 0.7208, 0.1929], ["O", 0.5198, 0.1976, 0.2422], ["O", 0.7295, 0.6056, 0.0493], ["O", 0.2218, 0.9232, 0.0275], ["O", 0.6426, 0.0701, 0.4639], ["O", 0.5374, 0.4122, 0.6351], ["O", 0.5522, 0.8565, 0.6364], ["O", 0.3648, 0.2732, 0.0813], ["O", 0.8887, 0.1409, 0.4849], ["O", 0.9242, 0.5592, 0.8691], ["O", 0.9718, 0.4733, 0.3655], ["O", 0.5056, 0.2336, 0.7761], ["O", 0.0997, 0.3251, 0.7544], ["O", 0.703, 0.4717, 0.8649], ["Ta", 0.0842, 0.9497, 0.9561], ["Ta", 0.8217, 0.5005, 0.9772], ["O", 0.5832, 0.1727, 0.9768], ["O", 0.9486, 0.52, 0.097], ["O", 0.1726, 0.4189, 0.5091], ["O", 0.7926, 0.1851, 0.8824], ["Ta", 0.3177, 0.9488, 0.3964], ["O", 0.5153, 0.3722, 0.3778], ["Ta", 0.7181, 0.7144, 0.3328], ["Ta", 0.0392, 0.166, 0.2389], ["O", 0.0071, 0.9275, 0.11], ["Ta", 0.0534, 0.8726, 0.2491], ["O", 0.9026, 0.1736, 0.1566], ["O", 0.7576, 0.8833, 0.5995], ["O", 0.838, 0.7778, 0.7886], ["O", 0.1538, 0.139, 0.1401], ["Ta", 0.4752, 0.1676, 0.0924], ["O", 0.9748, 0.4729, 0.6079], ["O", 0.7041, 0.2043, 0.6754], ["O", 0.3061, 0.4283, 0.6999], ["Ta", 0.4211, 0.3076, 0.6667], ["O", 0.8092, 0.669, 0.4762]]}, "structure_after_r2scan": {"lattice_angstrom": [[11.53, 0.117, -0.116], [0.117, 11.728, -0.042], [-0.116, -0.042, 11.703]], "sites_fractional": [["O", 0.4517, 0.7493, 0.0631], ["O", 0.3143, 0.5993, 0.937], ["O", 0.8395, 0.6182, 0.296], ["O", 0.4618, 0.9999, 0.4593], ["Zr", 0.8362, 0.5093, 0.4598], ["O", 0.3772, 0.7083, 0.7099], ["O", 0.7348, 0.4346, 0.5924], ["O", 0.0362, 0.2718, 0.9583], ["O", 0.032, 0.7573, 0.6168], ["Zr", 0.0057, 0.72, 0.7815], ["Ta", 0.6481, 0.1516, 0.8075], ["Ta", 0.3363, 0.5744, 0.7858], ["O", 0.3243, 0.8292, 0.4991], ["O", 0.9506, 0.8261, 0.3948], ["Ta", 0.0229, 0.1091, 0.5136], ["O", 0.4892, 0.5132, 0.7945], ["O", 0.6581, 0.9937, 0.7944], ["Ta", 0.6281, 0.5074, 0.6989], ["O", 0.3995, 0.8878, 0.2765], ["O", 0.9575, 0.9725, 0.561], ["O", 0.53, 0.5487, 0.0325], ["O", 0.3327, 0.1152, 0.3356], ["O", 0.8135, 0.3691, 0.0043], ["O", 0.3218, 0.3821, 0.3698], ["Ta", 0.6241, 0.9321, 0.4808], ["O", 0.0583, 0.1566, 0.6595], ["Ta", 0.9946, 0.5731, 0.2349], ["Ta", 0.1476, 0.2144, 0.795], ["O", 0.9304, 0.0637, 0.9644], ["O", 0.7882, 0.3676, 0.3908], ["O", 0.4464, 0.5374, 0.2447], ["O", 0.1784, 0.0273, 0.4833], ["O", 0.1558, 0.5323, 0.2747], ["O", 0.0434, 0.8482, 0.8866], ["Zr", 0.4801, 0.4697, 0.3963], ["Ta", 0.6052, 0.6861, 0.0352], ["O", 0.6134, 0.6592, 0.6589], ["Ta", 0.1602, 0.395, 0.3606], ["Ta", 0.8994, 0.8223, 0.5504], ["Zr", 0.6717, 0.8282, 0.7439], ["O", 0.2749, 0.2044, 0.7022], ["O", 0.6404, 0.5628, 0.3935], ["Ta", 0.8924, 0.22, 0.9939], ["O", 0.7156, 0.8782, 0.3609], ["O", 0.6447, 0.7269, 0.1923], ["Zr", 0.2115, 0.29, 0.0569], ["Ta", 0.4423, 0.7401, 0.5621], ["Ta", 0.4835, 0.1583, 0.3919], ["Ta", 0.0976, 0.4744, 0.6597], ["O", 0.4362, 0.9666, 0.0645], ["O", 0.4235, 0.2141, 0.5391], ["O", 0.1907, 0.8957, 0.2857], ["O", 0.5603, 0.7723, 0.4397], ["O", 0.0013, 0.0418, 0.3295], ["O", 0.6245, 0.763, 0.8947], ["O", 0.2756, 0.6946, 0.1587], ["O", 0.242, 0.3056, 0.8949], ["O", 0.146, 0.0771, 0.8825], ["O", 0.0845, 0.2349, 0.3955], ["O", 0.4171, 0.5975, 0.4963], ["O", 0.2852, 0.4393, 0.0949], ["O", 0.1131, 0.3209, 0.2092], ["Ta", 0.3705, 0.5717, 0.1036], ["Ta", 0.3371, 0.8455, 0.1376], ["O", 0.1586, 0.6055, 0.7427], ["Zr", 0.7228, 0.262, 0.5007], ["O", 0.0342, 0.7243, 0.212], ["O", 0.5448, 0.13, 0.2366], ["O", 0.7656, 0.629, 0.0294], ["O", 0.2108, 0.9099, 0.0523], ["O", 0.6409, 0.0992, 0.4505], ["O", 0.5134, 0.4124, 0.6024], ["O", 0.5394, 0.8693, 0.626], ["O", 0.3591, 0.2031, 0.0816], ["O", 0.8763, 0.1818, 0.4969], ["O", 0.9583, 0.578, 0.8604], ["O", 0.9869, 0.4703, 0.3697], ["O", 0.5001, 0.2444, 0.7863], ["O", 0.0594, 0.3553, 0.7506], ["O", 0.732, 0.5033, 0.826], ["Ta", 0.0705, 0.9724, 0.9842], ["Ta", 0.8464, 0.5155, 0.9556], ["O", 0.5921, 0.1461, 0.9738], ["O", 0.9639, 0.5157, 0.0912], ["O", 0.1569, 0.4225, 0.5223], ["O", 0.7891, 0.204, 0.8635], ["Ta", 0.3003, 0.9648, 0.4012], ["O", 0.5604, 0.306, 0.3952], ["Ta", 0.6959, 0.7063, 0.3452], ["Ta", 0.033, 0.175, 0.2395], ["O", 0.984, 0.9276, 0.1233], ["Ta", 0.0309, 0.8785, 0.2675], ["O", 0.8932, 0.2051, 0.1602], ["O", 0.7464, 0.9089, 0.5884], ["O", 0.8443, 0.7768, 0.7291], ["O", 0.1245, 0.1198, 0.1231], ["Ta", 0.4888, 0.1108, 0.087], ["O", 0.9577, 0.526, 0.6016], ["O", 0.6799, 0.2038, 0.662], ["O", 0.2941, 0.434, 0.7025], ["Ta", 0.4064, 0.3026, 0.67], ["O", 0.7995, 0.6966, 0.493]]}, "run_times": ["r²SCAN and HSE06 on the channel's crystal in our DFT code (4 atoms): 11 s on 16 vCPUs (Intel Xeon).", "melt, quench and vibrations of the glass with PET-MAD, 6 runs (102 atoms): 1,715 to 2,335 s each on 4 vCPUs (AMD EPYC).", "r²SCAN relaxation of the glass in our DFT code, 6 runs (102 atoms): 155 to 706 s each on 16 vCPUs (AMD EPYC, Intel Xeon).", "levels of the glass in our DFT code, once with HSE06 and twice with dielectric-dependent PBE0, 6 runs (102 atoms): 249 to 494 s each on 16 vCPUs (AMD EPYC, Intel Xeon).", "melt and quench of the insulator on the channel with PET-MAD, 10 runs (279 atoms): 646 to 1,707 s each on 16 vCPUs (AMD EPYC, Intel Xeon).", "r²SCAN relaxation of the stack in our DFT code, 10 runs (369 atoms): 388 to 2,560 s each on 16 vCPUs (AMD EPYC, Intel Xeon)."]}